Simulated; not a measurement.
{"formula": "Ba2Ti6O11N2", "space_group": "Cm", "property": "dielectric response", "method": {"name": "r²SCAN perturbation theory, at 0 K", "program": "dft", "known_error": "In our tests against measurements, in r²SCAN, electronic permittivities over 5, in transition metals' compounds, were typically 16% too high (12 crystals), and static ones over 40 were from 6 to 130% too high, the largest worst (8, mostly measured at room temperature)."}, "notes": ["The indices and the reflectance, at normal incidence, hold well below the gap and above the vibrations, and the polarisability is by Clausius and Mossotti's relation. A single permittivity is a mean over directions, and the single index and the reflectance follow from the mean electronic permittivity. The principal indices are listed lowest first, and the birefringence is their spread.", "Tensors have x along a and y in the plane of a and b, and a Born tensor is that of the atom at its site's listed position, with a row for each direction of the field. An element's sites are numbered in the structure's order.", "The listed frequencies are harmonic, at Γ and transverse, with each degenerate set given once. Stability away from Γ wasn't calculated.", "The static permittivity is for a cell that keeps its shape, so it leaves out any part from a piezoelectric strain.", "The remaining notes are on the crystal's structure and ground state.", "The gap in r²SCAN is typically 20 to 30% too narrow, by our tests."], "caution": "Some of these results are doubtful; see the notes after them.", "values": {"static_permittivity": 42.1, "electronic_permittivity": 5.78, "ionic_permittivity": 36.3, "refractive_index": 2.4, "principal_refractive_indices": [2.214, 2.392, 2.59], "birefringence": 0.376, "reflectance_below_the_gap": 0.17, "electronic_polarisability_Å3_per_formula_unit": 39.6, "static_permittivity_tensor": [[22.5, 0, 1.2], [0, 59.2, 0], [1.2, 0, 44.7]], "electronic_permittivity_tensor": [[4.92, 0, 0.12], [0, 6.71, 0], [0.12, 0, 5.7]], "born_charges_e": [{"site": "Ba1", "mean": 3.0, "tensor": [[3.64, 0, -0.02], [0, 2.96, 0], [-0.02, 0, 2.41]]}, {"site": "Ba2", "mean": 2.98, "tensor": [[3.61, 0, 0.11], [0, 2.92, 0], [0.05, 0, 2.42]]}, {"site": "Ti1", "mean": 4.96, "tensor": [[4.24, 0, -0.65], [0, 6.6, 0], [-0.01, 0, 4.05]]}, {"site": "Ti2", "mean": 4.74, "tensor": [[3.0, 0, 0.54], [0, 4.8, 0], [0.78, 0, 6.44]]}, {"site": "Ti3", "mean": 5.93, "tensor": [[5.8, 0, 0.08], [0, 5.93, 0], [-0.2, 0, 6.06]]}, {"site": "Ti4", "mean": 6.28, "tensor": [[4.5, 0, 0.62], [0, 8.7, 0], [0.36, 0, 5.65]]}, {"site": "Ti5", "mean": 5.14, "tensor": [[3.02, 0, 0.45], [0, 5.16, 0], [-0.48, 0, 7.24]]}, {"site": "Ti6", "mean": 5.28, "tensor": [[4.44, 0, -0.49], [0, 5.36, 0], [0.21, 0, 6.05]]}, {"site": "O1", "mean": -2.68, "tensor": [[-1.3, 0, -0.13], [0, -4.39, 0], [-0.16, 0, -2.36]]}, {"site": "O2", "mean": -2.82, "tensor": [[-1.85, 0, -0.26], [0, -4.45, 0], [-0.23, 0, -2.17]]}, {"site": "O3", "mean": -2.96, "tensor": [[-3.46, 0, 2.46], [0, -1.63, 0], [1.82, 0, -3.78]]}, {"site": "O4", "mean": -2.53, "tensor": [[-2.01, 0, 0.49], [0, -1.57, 0], [0.71, 0, -3.99]]}, {"site": "O5", "mean": -2.74, "tensor": [[-2.6, 0, -0.92], [0, -1.67, 0], [-1.11, 0, -3.94]]}, {"site": "O6", "mean": -3.19, "tensor": [[-5.37, 0, -1.81], [0, -1.72, 0], [-1.52, 0, -2.49]]}, {"site": "O7", "mean": -2.5, "tensor": [[-2.88, 0, -0.78], [0, -1.67, 0], [-0.64, 0, -2.95]]}, {"site": "O8", "mean": -2.86, "tensor": [[-2.03, 0, 0.2], [0, -1.49, 0], [-0.11, 0, -5.07]]}, {"site": "O9", "mean": -2.92, "tensor": [[-2.79, 0, 1.43], [0, -1.69, 0], [2.19, 0, -4.27]]}, {"site": "O10", "mean": -2.68, "tensor": [[-1.6, 0, 0.03], [0, -4.08, 0], [-0.12, 0, -2.37]]}, {"site": "O11", "mean": -2.92, "tensor": [[-2.05, 0, -0.6], [0, -4.86, 0], [-0.73, 0, -1.84]]}, {"site": "N1", "mean": -3.93, "tensor": [[-2.29, 0, -0.67], [0, -7.35, 0], [-0.86, 0, -2.14]]}, {"site": "N2", "mean": -3.6, "tensor": [[-1.99, 0, -0.1], [0, -5.84, 0], [0.05, 0, -2.96]]}], "infrared_active_frequencies_cm-1": [75, 84, 86, 87, 113, 121, 131, 139, 146, 151, 162, 166, 187, 212, 215, 225, 233, 235, 242, 252, 255, 267, 279, 284, 286, 292, 296, 304, 306, 311, 311, 335, 341, 353, 372, 377, 386, 403, 413, 420, 428, 457, 460, 472, 474, 496, 515, 518, 532, 564, 571, 590, 614, 633, 659, 687, 713, 775, 794, 861], "permittivity_that_each_adds": [0.03, 0.67, 0.03, 2.05, 1.0, 2.98, 0.68, 1.02, 0.17, 1.15, 0.36, 0.17, 3.14, 6.75, 1.75, 2.25, 0.13, 0.79, 0.01, 0.21, 2.87, 0.16, 0.4, 0.08, 1.57, 0.36, 0.22, 0.23, 0.0, 0.13, 0.01, 0.04, 0.04, 0.01, 0.04, 0.94, 0.15, 0.05, 0.15, 0.29, 0.02, 0.09, 0.13, 0.01, 1.02, 0.2, 0.04, 0.06, 0.92, 0.0, 0.09, 0.13, 0.0, 0.02, 0.26, 0.17, 0.0, 0.08, 0.0, 0.01], "other_optical_frequencies_cm-1": [], "highest_polar_longitudinal_frequency_cm-1": 884}, "structure": {"cell": {"a": 15.221, "b": 3.918, "c": 9.153, "beta": 98.54}, "sites": [["Ba", "2a", 0, 0, 0], ["Ba", "2a", 0.1007, 0, 0.5428], ["Ti", "2a", 0.3035, 0, 0.9874], ["Ti", "2a", 0.3852, 0, 0.3248], ["Ti", "2a", 0.4328, 0, 0.6761], ["Ti", "2a", 0.6764, 0, 0.8675], ["Ti", "2a", 0.7252, 0, 0.1939], ["Ti", "2a", 0.7892, 0, 0.532], ["O", "2a", 0.2544, 0, 0.1976], ["O", "2a", 0.3127, 0, 0.5251], ["O", "2a", 0.3874, 0, 0.8526], ["O", "2a", 0.427, 0, 0.1545], ["O", "2a", 0.4799, 0, 0.4708], ["O", "2a", 0.5491, 0, 0.7625], ["O", "2a", 0.6231, 0, 0.0645], ["O", "2a", 0.687, 0, 0.3836], ["O", "2a", 0.7191, 0, 0.6717], ["O", "2a", 0.8534, 0, 0.3375], ["O", "2a", 0.9146, 0, 0.6504], ["N", "2a", 0.19, 0, 0.8693], ["N", "2a", 0.79, 0, 0.0114]], "relaxed_in": "r²SCAN", "starting_structure": "a calculated one from the Materials Project"}, "ground_state": {"method": "r²SCAN", "program": "dft", "energy_above_hull_meV_per_atom": 17, "magnetic_order": "none"}, "notes_on_the_results": {"notes": ["The k-mesh may be coarse for the vibrations. It wasn't refined further, since a small error in their forces would change the static permittivity by under 4%.", "Of the 36.3 that the ions add to the mean permittivity, 6.75 comes from the vibration at 212 cm⁻¹ (kinetic energy 61% Ti and 33% O), 3.14 from that at 187 cm⁻¹ (78% Ti and 21% O) and 2.98 from that at 121 cm⁻¹ (61% Ba, 21% O and 15% Ti). The lowest vibration that adds 0.1 or more is at 84 cm⁻¹ (80% Ba and 12% Ti), and adds 0.67. The polar vibrations' mean frequency, weighted by what each adds and taken over inverse squares, is 169 cm⁻¹.", "The lowest optical vibration's kinetic energy is 95% Ba, and the highest one's 82% O and 17% Ti."]}, "run_times": {"this_property": ["r²SCAN DFPT Γ-point phonons, permittivity and Born charges with their ground state (21 atoms, 60 k-points, further k-points of its own for the field's response): 3.6 min on 16 vCPUs (Intel Xeon)."]}}